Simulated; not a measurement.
{"formula": "AlPS4", "space_group": "P-42c", "property": "effective masses", "method": {"name": "r²SCAN+rVV10 without spin–orbit coupling or phonons, as the bare bands' conductivity masses, averaged over each edge's carriers at 300 K", "program": "The DFT code and BoltzTraP2 26.3.1", "known_error": "In our tests against HSE06 with spin–orbit coupling, r²SCAN's mean masses were 8% off for the electrons of 12 semiconductors and 13% off for the holes of nine, which were mostly too light."}, "notes": ["A carrier's mass is the harmonic mean over directions.", "The distance to the next band is the least at one k-point, among the states within 0.1 eV of the edge.", "The remaining notes are on the crystal's structure and ground state.", "The gap in r²SCAN+rVV10 is typically 20 to 30% too narrow, by our tests."], "structure": {"cell": {"a": 5.678, "c": 8.968}, "sites": [["Al", "2a", 0, 0, 0.25], ["P", "2b", 0.5, 0, 0.25], ["S", "8n", 0.2042, 0.2764, 0.6235]], "relaxed_in": "r²SCAN+rVV10", "starting_structure": "a calculated one from the Materials Project"}, "values": {"electron_mass_mₑ": 1.3, "electron_masses_by_direction_mₑ": {"in the ab plane": 1.8, "along c": 0.83}, "electron_density_of_states_mass_mₑ": 1.3, "effective_density_of_conduction_states_at_300_K_per_cm3": 3.9e+19, "conduction_bottom_at": "Γ", "distance_to_the_next_conduction_band_eV": 0.44, "hole_mass_mₑ": 1.6, "hole_masses_by_direction_mₑ": {"in the ab plane": 2.1, "along c": 1.1}, "hole_density_of_states_mass_mₑ": 1.5, "effective_density_of_valence_states_at_300_K_per_cm3": 4.6e+19, "valence_top_at": "M", "distance_to_the_next_valence_band_eV": 0.61}, "ground_state": {"method": "r²SCAN+rVV10", "program": "dft", "energy_above_hull_meV_per_atom": 0, "magnetic_order": "none"}, "run_times": {"this_property": ["r²SCAN+rVV10 single point with band energies (12 atoms, 36 k-points, bands at 30 k-points): 13 s on 4 vCPUs (AMD EPYC).", "r²SCAN+rVV10 single point with band energies, 4 runs (12 atoms, 36 k-points): from 9 s (bands at 131 k-points) to 19 s (bands at 320 k-points) on 16 vCPUs (AMD EPYC), summing to 58 s.", "BoltzTraP2, band interpolation and Boltzmann transport (12 atoms, 4 bands, 287 irreducible k-points): 3 s on 4 vCPUs (AMD EPYC).", "Together these used 17 vCPU-minutes."]}}